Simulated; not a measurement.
{"formula": "SrSnSb", "space_group": "Cmcm", "property": "relaxed structure and formation energy", "method": {"name": "r²SCAN+rVV10", "program": "dft"}, "notes": ["A learned potential took the relaxation's first steps, and DFT finished it. No distortion of lower symmetry was looked for, except any that an order of spins or orbitals brings, so the crystal may be unstable against one.", "The values with spin–orbit coupling rest on a further run, with no atom moved. All the others leave it out.", "The hull is built from a list of measured and predicted phases of these elements, in the same method. Most of those were relaxed by a learned potential and then loosely by DFT, which in a few left the potential's cell as it was.", "The states at the Fermi level are averaged over about 0.1 eV.", "The formation energy is relative to fcc Sr (ferromagnetic in r²SCAN+rVV10, unlike the real metal; the moments lower that metal by about 8 meV per Sr atom), grey Sn and rhombohedral Sb."], "structure": {"cell": {"a": 4.185, "b": 17.668, "c": 5.517}, "sites": [["Sr", "4c", 0, 0.1655, 0.25], ["Sn", "4c", 0, 0.9693, 0.25], ["Sb", "4c", 0, 0.353, 0.25]], "relaxed_in": "r²SCAN+rVV10", "before_relaxation": {"source": "a calculated one from the Alexandria database", "space_group": "Cmcm", "cell": {"a": 4.252, "b": 18.013, "c": 5.522}, "sites": [["Sr", "4c", 0, 0.1656, 0.25], ["Sn", "4c", 0, 0.9669, 0.25], ["Sb", "4c", 0, 0.3511, 0.25]]}}, "values": {"formation_energy_eV_per_atom": -0.668, "energy_above_hull_meV_per_atom": 118, "cohesive_energy_eV_per_atom": 3.4, "band_gap_eV": 0.0, "states_at_fermi_level_per_eV_per_atom": 0.6, "unenhanced_sommerfeld_coefficient_mJ_per_K2_per_mol_of_atoms": 1.42, "density_g_per_cm3": 5.34, "volume_Å3_per_atom": 34.0, "magnetic_order": "none", "formation_energy_with_spin_orbit_eV_per_atom": -0.667, "band_gap_with_spin_orbit_eV": 0.0, "states_at_fermi_level_with_spin_orbit_per_eV_per_atom": 0.6, "dimensions_of_bonding": 3, "is_polar": false, "nearest_neighbours_Å": {"Sn–Sb": 2.93, "Sr–Sb": 3.31}, "neighbours": {"Sr": "5 Sb (1 at 3.31 and 4 at 3.48 Å), 3 Sn (1 at 3.47 and 2 at 3.64 Å) and 2 Sr at 4.19 Å", "Sn": "2 Sb at 2.93 Å, 2 Sn at 2.96 Å and 3 Sr (1 at 3.47 and 2 at 3.64 Å)", "Sb": "2 Sn at 2.93 Å (91° apart) and 5 Sr (1 at 3.31 and 4 at 3.48 Å)"}, "lowest_mixture_of_other_formulas": [{"formula": "Sr14Sn3Sb12", "space_group": "R3", "share_of_atoms": 0.403, "formation_energy_eV_per_atom": -1.116, "structure_is_by_analogy": true}, {"formula": "Sr5Sn2Sb6", "space_group": "Pbam", "share_of_atoms": 0.361, "formation_energy_eV_per_atom": -0.931, "structure_is_by_analogy": true}, {"formula": "Sn", "share_of_atoms": 0.236}], "energy_above_that_mixture_meV_per_atom": 118}, "notes_on_the_results": {"notes": ["Another structure of this formula, one built by analogy with a form of SrSnP, in space group P4/nmm, lies 50 meV per atom below the crystal. That structure has a formation energy of −0.717 eV per atom and 34.1 Å³ per atom, and is listed with 6 atoms in its primitive cell. On its own mesh of k-points, that structure's gap is zero in r²SCAN+rVV10.", "No lower state came from starting with parallel or opposed spins."], "on_the_method": {"known_error": "On compounds with a large volume per atom in our tests, it missed measured formation enthalpies by 0.06 eV per atom and volumes by 1.7% on average. Its competing phases and elements may have used any of our builds. Put on one zero, their energies agreed within 0.13 meV per atom in nine of ten, but about one magnetic run in fifty ended in another state."}}, "run_times": {"relaxation_and_ground_state": ["The learned potential PET-MAD, first guess at the structure, which DFT may not use (6 atoms): 14 s on 4 vCPUs (AMD EPYC).", "r²SCAN+rVV10 single point, 8 runs (6 atoms): from 13 s (160 k-points, light settings) to 40 s (200 k-points, spin-polarised, light settings) on 4 vCPUs (Intel Xeon), summing to 3.1 min.", "r²SCAN+rVV10 single point, 4 runs (12 atoms, spin-polarised, light settings): from 10 s (100 k-points) to 18 s (80 k-points) on 16 vCPUs (Intel Xeon), summing to 60 s.", "r²SCAN+rVV10 relaxation, 2 runs (6 atoms): 16 s (216 k-points, 7 steps) and 23 s (450 k-points, 6 steps) on 16 vCPUs (Intel Xeon).", "r²SCAN+rVV10 single point with band energies (6 atoms, 240 k-points, bands at 186 k-points): 8 s on 16 vCPUs (Intel Xeon).", "r²SCAN+rVV10 single point with density of states (6 atoms, 144 k-points, 1,152-point k-mesh for the density of states): 7 s on 16 vCPUs (Intel Xeon).", "r²SCAN+rVV10+SOC single point with density of states (6 atoms, 144 k-points, 1,152-point k-mesh for the density of states): 64 s on 16 vCPUs (Intel Xeon).", "Together these used 61 vCPU-minutes."]}}